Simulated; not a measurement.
{"material": "V₃Pd on ZnO(0001)", "family": "contacts to zinc oxide and gallium oxide", "design": {"semiconductor": "ZnO", "face": "(0001)", "contact": "V3Pd"}, "name": "V₃Pd on ZnO(0001)", "semiconductor": "ZnO", "semiconductor_face": "(0001)", "contact": "V3Pd", "contact_structure": "relaxed from COD 1523039", "contact_space_group": "Pm-3n", "spin": "none, so any magnetic order is left out", "terminating_element": null, "segregated_element": null, "method": "Periodic cells of alternating semiconductor and contact, each with two interfaces and its own orientation of the contact, which takes the strain. The learned potential PET-MAD chose each cell's endings and arrangement. Our DFT code then relaxed all but the semiconductor's middle in r²SCAN (PAW, 480 eV). A barrier joins r²SCAN's Fermi level to the bulk's HSE06 band edges through the electrostatic potential in that middle, with spin–orbit coupling in the valence edge. It is the named face's, and the interface energy is the mean of that face's and the opposite one's. The interface energy is against the bulk semiconductor and the strained contact, whose strain energy is the learned potential's, at the chemical potentials given, which are in the middle of any range that is left free, and against the pure element for any added atoms. That with no reservoir has each cell at the potentials that favour it least, of those that the two crystals allow. A relaxation has settled once its forces are under 0.12 eV/Å and the next step promises under 0.03 eV, or once they are under 0.35 eV/Å and two steps have gained under 0.03 eV.", "check_against_measurements": {"summary": "This method failed its comparison with measurements on such contacts. Against published electron barriers of 28 contacts on ZnO and β-Ga₂O₃, it was 0.57 eV off (root mean square), and 0.28 eV too low on average. The difference between two contacts was 0.75 eV off, which is worse than the 0.25 eV of predicting none, as it makes barriers vary with the metal far more than measured ones do. Compounds and interface energies are unchecked. That comparison came before the search was made to favour stoichiometric faces, and a rerun of most of its cases was still worse than predicting none. The calculated gaps of ZnO and β-Ga₂O₃ are only 2.50 and 4.19 eV, against a measured 3.35 (as quoted in Allen's thesis, University of Canterbury, 2008) and 4.88 (as quoted by Mock et al., Physical Review B 96, 245205, 2017), so hole barriers are probably too low. So these values are this method's, and aren't known to be a real contact's.", "properties": {}}, "notes": ["on this polar face the barrier is rough, as the potential's slope in the semiconductor's middle is followed in a straight line to the face", "every interface is clean and at 0 K; the search lets the outer 3 to 4 Å of each crystal mix, which for a reactive metal can take up most or all of the contact, as that may be only 11 Å thick", "the search is short and can miss the lowest arrangement, and the barriers have no image lowering or band bending", "the k-mesh is shifted to leave out the zone's centre, so states at a band's very edge aren't sampled; a negative barrier means that the Fermi level lies in the band, and its size is rough", "VASP supplied the band edges' small steps from the k-mesh to the true extrema, and the spin–orbit shift", "in choosing the cells, any more or less O than a stoichiometric face has was priced at whichever end of the semiconductor's range of chemical potentials favours it least", "the search could add or remove outer atoms, so the element that meets the contact needn't be the one that usually ends this face"], "caution": "Some of these results are doubtful; see the notes after them.", "electron_barrier_eV": -0.84, "hole_barrier_eV": 3.34, "hse06_band_gap_eV": 2.5, "interface_energy_J_per_m2": -0.92, "interface_energy_with_no_reservoir_J_per_m2": 0.88, "values_are": "means over the cells", "cells_without_a_result": 0, "barrier_standard_error_eV": 0.27, "barrier_standard_error_is": "from the 0.27 eV by which such a contact's cells usually scatter", "chemical_potentials_against_the_elements_eV": {"Zn": -1.64, "O": -1.64, "V": -0.09, "Pd": -0.28}, "cells": [{"contact_face": "(111)", "contact_strains_percent": [-4.2, -4.2], "area_angstrom2": 36.3, "formula": "O41Pd9V27Zn36", "electron_barrier_eV": -0.84, "hole_barrier_eV": 3.34, "interface_energy_J_per_m2": -0.92, "rough_electron_barrier_at_the_opposite_face_eV": 0.18, "depth_of_the_deepest_atom_whose_bonding_differs_from_the_bulks_angstrom": 5.4, "k_mesh": [6, 6, 1], "largest_force_eV_per_angstrom": 0.05, "relaxation_settled": true, "thickest_mixed_layer_angstrom": 1.4, "contact_atoms": 36, "contact_atoms_over_3.6_angstrom_from_the_semiconductors": 17, "structure_from_the_learned_potential": {"lattice_angstrom": [[6.478, 0.0, 0.0], [-3.239, 5.61, 0.0], [2.228, -1.022, 38.228]], "species": ["Pd", "V", "V", "V", "Pd", "O", "O", "V", "V", "V", "Pd", "O", "O", "O", "Zn", "Zn", "Zn", "Zn", "O", "O", "O", "O", "Zn", "Zn", "Zn", "Zn", "O", "O", "O", "O", "Zn", "Zn", "Zn", "Zn", "O", "O", "O", "O", "Zn", "Zn", "Zn", "Zn", "O", "O", "O", "O", "Zn", "Zn", "Zn", "Zn", "O", "O", "O", "O", "Zn", "Zn", "Zn", "Zn", "O", "O", "O", "O", "Zn", "Zn", "Zn", "Zn", "Zn", "Zn", "O", "O", "O", "Zn", "Zn", "O", "Zn", "O", "O", "Zn", "O", "Zn", "Zn", "O", "V", "O", "O", "V", "O", "V", "O", "Pd", "V", "V", "V", "Pd", "V", "V", "V", "Pd", "V", "V", "V", "Pd", "V", "V", "V", "Pd", "V", "V", "V", "Pd", "V", "V", "V"], "cartesian_positions_angstrom": [[-1.627, 4.754, -15.14], [0.759, 5.368, -14.605], [-0.129, 0.901, -14.542], [4.175, 2.321, -14.478], [1.628, 3.007, -13.829], [0.257, 0.436, -12.772], [4.7, 2.937, -12.75], [2.141, 0.58, -12.561], [3.373, 4.239, -12.503], [-0.302, 4.007, -12.494], [4.682, 0.82, -12.073], [3.228, 3.8, -10.73], [1.672, 0.95, -10.723], [-0.025, 3.691, -10.695], [-0.196, 1.7, -10.178], [3.429, 1.77, -10.119], [1.568, 4.89, -10.124], [-1.607, 4.717, -9.99], [0.001, 1.85, -8.207], [1.608, 4.682, -8.188], [3.256, 1.885, -8.179], [-1.616, 4.677, -8.085], [1.611, 2.8, -7.56], [-1.593, 2.784, -7.489], [3.217, 5.615, -7.485], [3.252, 0.024, -7.478], [-0.005, 0.0, -5.534], [4.863, 2.803, -5.536], [0.002, 5.616, -5.53], [1.618, 2.806, -5.582], [1.617, 4.664, -4.898], [3.232, 1.88, -4.899], [-1.62, 4.674, -4.899], [0.009, 1.872, -4.897], [1.619, 4.675, -2.929], [3.239, 1.87, -2.929], [-1.619, 4.675, -2.929], [0.0, 1.87, -2.929], [0.0, 0.0, -2.296], [4.858, 2.805, -2.296], [0.0, 5.61, -2.296], [1.619, 2.805, -2.296], [0.0, 0.0, -0.316], [4.858, 2.805, -0.316], [0.0, 5.61, -0.316], [1.619, 2.805, -0.316], [1.619, 4.675, 0.316], [3.239, 1.87, 0.316], [-1.619, 4.675, 0.316], [0.0, 1.87, 0.316], [1.619, 4.675, 2.296], [3.239, 1.87, 2.296], [-1.619, 4.675, 2.296], [0.0, 1.87, 2.296], [0.0, 0.0, 2.929], [4.858, 2.805, 2.929], [0.0, 5.61, 2.929], [1.619, 2.805, 2.929], [-0.012, -0.012, 4.916], [4.884, 2.824, 4.977], [-0.022, 5.609, 4.904], [1.605, 2.789, 4.918], [1.611, 4.684, 5.712], [3.252, 1.876, 5.287], [-1.647, 4.705, 5.602], [-0.003, 1.822, 5.591], [1.808, 3.088, 7.708], [3.668, -0.018, 7.767], [-1.444, 4.816, 7.611], [0.176, 1.91, 7.607], [3.391, 1.942, 8.239], [-1.317, 2.982, 8.251], [0.228, 0.105, 8.416], [1.811, 4.655, 8.899], [3.427, 2.13, 10.235], [-1.307, 3.138, 10.315], [3.661, 5.863, 10.47], [2.019, 4.774, 10.826], [3.715, 0.395, 11.114], [-1.235, 4.956, 11.034], [0.051, 2.012, 11.134], [1.88, 2.814, 11.368], [3.817, 0.88, 12.977], [5.574, 1.687, 12.93], [-0.84, 5.033, 13.107], [2.37, 2.52, 13.187], [3.222, 4.206, 13.202], [4.845, 3.352, 13.636], [1.194, 1.666, 14.39], [0.809, 4.343, 14.429], [5.94, 1.085, 14.806], [-1.159, 5.729, 15.007], [3.194, 4.257, 15.208], [3.807, 1.831, 15.778], [1.282, 2.408, 16.299], [-0.983, 3.678, 16.474], [1.379, 5.09, 16.751], [-2.633, 5.649, 17.248], [2.984, 0.518, 17.944], [5.409, 1.859, 17.912], [3.016, 3.236, 17.934], [0.545, 3.71, 18.719], [2.216, 5.604, 19.404], [1.385, 1.398, 19.378], [-1.878, 4.217, 19.366], [3.825, 1.862, 20.121], [-0.231, 2.359, 20.928], [2.152, 3.716, 20.877], [-0.216, 5.099, 20.883], [-2.674, 5.607, 21.488], [2.214, 1.865, 22.259], [4.642, 3.26, 22.263], [4.584, 0.48, 22.324]]}, "structure_relaxed_in_r2scan": {"lattice_angstrom": [[6.478, 0.0, 0.0], [-3.239, 5.61, 0.0], [2.273, -0.968, 38.165]], "species": ["Pd", "V", "V", "V", "Pd", "O", "O", "V", "V", "V", "Pd", "O", "O", "O", "Zn", "Zn", "Zn", "Zn", "O", "O", "O", "O", "Zn", "Zn", "Zn", "Zn", "O", "O", "O", "O", "Zn", "Zn", "Zn", "Zn", "O", "O", "O", "O", "Zn", "Zn", "Zn", "Zn", "O", "O", "O", "O", "Zn", "Zn", "Zn", "Zn", "O", "O", "O", "O", "Zn", "Zn", "Zn", "Zn", "O", "O", "O", "O", "Zn", "Zn", "Zn", "Zn", "Zn", "Zn", "O", "O", "O", "Zn", "Zn", "O", "Zn", "O", "O", "Zn", "O", "Zn", "Zn", "O", "V", "O", "O", "V", "O", "V", "O", "Pd", "V", "V", "V", "Pd", "V", "V", "V", "Pd", "V", "V", "V", "Pd", "V", "V", "V", "Pd", "V", "V", "V", "Pd", "V", "V", "V"], "cartesian_positions_angstrom": [[-1.627, 4.693, -15.056], [0.796, 5.316, -14.512], [-0.115, 0.875, -14.47], [4.124, 2.253, -14.36], [1.545, 2.955, -13.816], [0.303, 0.524, -12.684], [4.657, 2.907, -12.662], [2.162, 0.573, -12.562], [3.36, 4.275, -12.574], [-0.333, 3.983, -12.438], [4.684, 0.758, -12.027], [3.204, 3.814, -10.73], [1.71, 0.988, -10.674], [-0.031, 3.68, -10.629], [-0.158, 1.694, -10.172], [3.437, 1.828, -10.129], [1.572, 4.849, -10.106], [-1.634, 4.736, -10.015], [0.001, 1.849, -8.168], [1.605, 4.679, -8.142], [3.261, 1.891, -8.153], [-1.622, 4.684, -8.08], [1.614, 2.795, -7.562], [-1.591, 2.796, -7.5], [3.217, 5.613, -7.486], [3.245, 0.029, -7.494], [-0.006, 0.001, -5.517], [4.863, 2.806, -5.526], [-0.0, 5.619, -5.524], [1.618, 2.805, -5.563], [1.612, 4.666, -4.908], [3.234, 1.883, -4.908], [-1.62, 4.678, -4.907], [0.008, 1.875, -4.906], [1.619, 4.675, -2.929], [3.239, 1.87, -2.929], [-1.619, 4.675, -2.929], [0.0, 1.87, -2.929], [0.0, 0.0, -2.296], [4.858, 2.805, -2.296], [0.0, 5.61, -2.296], [1.619, 2.805, -2.296], [0.0, 0.0, -0.316], [4.858, 2.805, -0.316], [0.0, 5.61, -0.316], [1.619, 2.805, -0.316], [1.619, 4.675, 0.316], [3.239, 1.87, 0.316], [-1.619, 4.675, 0.316], [0.0, 1.87, 0.316], [1.619, 4.675, 2.296], [3.239, 1.87, 2.296], [-1.619, 4.675, 2.296], [0.0, 1.87, 2.296], [0.0, 0.0, 2.929], [4.858, 2.805, 2.929], [0.0, 5.61, 2.929], [1.619, 2.805, 2.929], [-0.028, -0.013, 4.921], [4.872, 2.828, 4.968], [-0.027, 5.617, 4.905], [1.587, 2.774, 4.898], [1.6, 4.668, 5.668], [3.243, 1.887, 5.322], [-1.652, 4.709, 5.616], [-0.017, 1.828, 5.611], [1.812, 3.087, 7.696], [3.602, 0.03, 7.836], [-1.458, 4.831, 7.616], [0.159, 1.939, 7.62], [3.37, 1.97, 8.287], [-1.339, 2.996, 8.301], [0.242, 0.148, 8.454], [1.811, 4.704, 8.809], [3.367, 2.176, 10.307], [-1.33, 3.151, 10.335], [3.636, 5.876, 10.483], [1.974, 4.775, 10.772], [3.7, 0.395, 11.056], [-1.262, 4.968, 11.078], [0.033, 2.026, 11.183], [1.815, 2.878, 11.368], [3.807, 0.883, 12.943], [5.555, 1.674, 12.982], [-0.819, 5.041, 13.098], [2.392, 2.478, 13.24], [3.252, 4.107, 13.265], [4.918, 3.36, 13.676], [1.214, 1.554, 14.366], [0.95, 4.48, 14.392], [5.979, 1.095, 14.862], [-1.134, 5.651, 15.057], [3.231, 4.215, 15.263], [3.838, 1.795, 15.757], [1.308, 2.397, 16.256], [-0.888, 3.638, 16.474], [1.441, 5.068, 16.754], [-2.598, 5.63, 17.274], [3.029, 0.52, 17.983], [5.438, 1.832, 17.922], [3.056, 3.198, 17.946], [0.578, 3.691, 18.723], [2.266, 5.573, 19.44], [1.411, 1.397, 19.41], [-1.822, 4.212, 19.357], [3.872, 1.853, 20.166], [-0.193, 2.348, 20.92], [2.212, 3.721, 20.852], [-0.185, 5.103, 20.897], [-2.633, 5.606, 21.519], [2.227, 1.864, 22.265], [4.694, 3.253, 22.275], [4.637, 0.455, 22.361]]}}], "notes_on_the_results": {"notes": ["in cell 1 the two interfaces together hold much more O than the semiconductor's formula gives, as the search could add and remove atoms; a real contact with less O to draw on could have another barrier", "at electron barriers under 0.37 eV the Fermi level is inside r²SCAN's own conduction band, whose electrons may hold the barrier up", "a negative interface energy may mean that the two crystals gain by reacting, or may come from where a free chemical potential was put in its range. The barrier is that of the arrangements found, and another search could give a different one", "the search could add or remove atoms at the chemical potentials given, as if from a reservoir, and the interface energy includes what that gained; had the two crystals been their only source, with pure elements left over, the same cells would give 0.88 J/m², or less if those elements reacted in turn"]}, "run_times": ["structure search with the learned potential PET-MAD (113 atoms): 746 s on 16 vCPUs (AMD EPYC).", "r²SCAN relaxation in our DFT code (113 atoms): 211 s on 16 vCPUs (Intel Xeon).", "r²SCAN single point in our DFT code (113 atoms): 517 s on 16 vCPUs (AMD EPYC)."]}